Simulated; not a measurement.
{"formula": "BaCuB2O5", "space_group": "C2", "property": "the electronic and static permittivities, Born charges and optical vibrations at Γ", "method": {"name": "the dielectric response, starting from the crystal as relaxed in r²SCAN+D3", "program": "our DFT code", "run_in": "PBEsol+U", "as_run": ["Perturbation theory here doesn't take r²SCAN+D3 with spin, so the crystal was relaxed again in PBEsol+U, with a U of 7 eV on Cu. Its cell is then 0.4% larger, and its gap on the k-mesh is 1.79 eV."], "in_general": "Perturbation theory gives the electronic permittivity and Born charges, without dispersion corrections. Where it can't take the ground state's functional, the crystal is relaxed in another. Harmonic vibrations give the ions' part. Against measurements, r²SCAN's electronic permittivity was typically 5% off (HSE06's 2%), at worst 31% high or 66% low, and the top frequency 3%. Across 120 crystals, r²SCAN's static permittivity was typically 4% off below 20, and 21% above. Our DFT code gives the electrons' response and force constants. A repeat uses VASP. Our own scripts take slopes where VASP gives only forces or Berry phases, impose symmetry and sum rules, find the modes, and apply Gonze and Lee's formulas.", "caveats": ["In our tests on other crystals, without a U, PBEsol's electronic permittivity was typically 10% above measurement, and more at narrow gaps."]}, "notes": ["Our DFT code calculated the response to a field and the vibrations at Γ by perturbation theory in PBEsol+U, for the relaxed crystal, in its magnetic order."], "values": {"electronic_permittivity": 3.47, "static_permittivity": 8.6, "refractive_index": 1.864, "birefringence": 0.313, "lowest_optical_vibration_at_Γ_in_cm⁻¹": 90, "highest_vibration_at_Γ_without_the_longitudinal_shift_in_cm⁻¹": 1335, "highest_vibration_at_Γ_with_the_longitudinal_shift_in_cm⁻¹": 1438}, "structure": {"cell": {"a": 6.471, "b": 9.136, "c": 3.963, "beta": 96.18}, "sites": [["Ba", "2a", 0, 0, 0], ["Cu", "2b", 0, 0.5901, 0.5], ["B", "4c", 0.1792, 0.3044, 0.4035], ["O", "2b", 0, 0.234, 0.5], ["O", "4c", 0.1867, 0.7247, 0.7596], ["O", "4c", 0.2148, 0.4486, 0.4698]], "relaxed_in": "r²SCAN+D3", "starting_structure": "a measured one from the Crystallography Open Database"}, "notes_on_the_results": {"notes": ["Perturbation theory here doesn't take r²SCAN+D3 with spin, so the crystal was relaxed again in PBEsol+U, with a U of 7 eV on Cu. Its cell is then 0.4% larger, and its gap on the k-mesh is 1.79 eV. In our tests on other crystals, without a U, PBEsol's electronic permittivity was typically 10% above measurement, and more at narrow gaps.", "Electronic permittivity ε∞, with the ions held: 3.98 along b, and from 2.83 to 3.61 in the plane of a and c, with a mean of 3.47. Well below the gap and above the vibrations, the mean gives a refractive index of 1.864, and the birefringence is 0.313.", "Born charges in e, as means over directions: Ba +2.71 (principal values +2.50, +2.65 and +2.97), Cu +1.88 (principal values +0.90, +2.37 and +2.37), B +2.10 (principal values +0.42, +2.64 and +3.24), O1 −1.69 (principal values −2.80, −1.56 and −0.73), O2 −1.83 (principal values −2.87, −1.41 and −1.20), O3 −1.72 (principal values −2.49, −1.56 and −1.11).", "Static permittivity, with the ions free and the cell held: 10.6 along b, and from 6.79 to 8.37 in the plane of a and c, with a mean of 8.57. Of the 5.10 that the ions add to the mean, 1.35 comes from the vibration at 90 cm⁻¹ (kinetic energy 53% Ba, 24% Cu and 19% O), 0.63 from that at 127 cm⁻¹ (36% O, 31% Ba and 26% Cu) and 0.49 from that at 195 cm⁻¹ (81% O and 11% Cu). The polar vibrations' mean frequency, weighted by what each adds and taken over inverse squares, is 130 cm⁻¹.", "Optical vibrations at Γ, without the longitudinal shift, run from 90 to 1335 cm⁻¹, and number 24. The lowest one's kinetic energy is 53% Ba, 24% Cu and 19% O, and the highest one's 75% B and 25% O. With the field that a long polar wave brings, the highest frequency in any direction is 1438 cm⁻¹."]}, "run_times": {"this_calculation": ["Our DFT code, PBEsol+U single point, 5 runs (9 atoms, spin-polarised): from 8 s (40 k-points, light settings) to 81 s (324 k-points) on 4 vCPUs (Intel Xeon), summing to 2.5 min.", "Our DFT code, PBEsol+U search for the lowest filling of the orbitals, 2 runs (9 atoms, 24 k-points, spin-polarised, light settings): 6 to 9 s each on 4 vCPUs (Intel Xeon).", "Our DFT code, PBEsol+U relaxation (9 atoms, 80 k-points, spin-polarised, 9 steps): 2.3 min on 4 vCPUs (Intel Xeon).", "Our DFT code, PBEsol+U single point with band energies (9 atoms, 324 k-points, bands at 174 k-points, spin-polarised): 13 s on 16 vCPUs (AMD EPYC).", "Our DFT code, PBEsol+U single point with band energies, 2 runs (9 atoms, 324 k-points, spin-polarised): 81 s (bands at 41 k-points) and 83 s (bands at 15 k-points) on 4 vCPUs (Intel Xeon).", "Our DFT code, PBEsol+U DFPT Γ-point phonons, permittivity and Born charges with their ground state (9 atoms, 120 k-points, 480-point k-mesh for the field's response in a reduced basis, spin-polarised): 3.1 min on 16 vCPUs (AMD EPYC).", "Together these used 84 vCPU-minutes."]}}